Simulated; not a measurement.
{"material": "amorphous SiO₂/largely crystalline HfO₂ with an oxide layer of 50% Ag and 50% Y, at 10.9×10¹⁴ cations/cm²", "family": "thinner and thicker dipole layers between amorphous silica and largely crystalline hafnia", "design": {"dopant": "Ag", "codopant": "Y", "share": 50, "cations": 12}, "added_cations_1e14_per_cm2": {"Ag": 5.44, "Y": 5.44}, "method": "Learned potentials made this structure. NEP89 quenched the two films, and PET-MAD relaxed them, and then, with every mass set to 25 u, melted the middle of the stack at 5000 K, held it at 3200 K for 4.5 ps, cooled it to 1400 K in 9 ps and then to 100 K, and relaxed it. r²SCAN at 500 eV (PAW, Γ point, dipole correction) then relaxed it for up to 12 steps, towards 0.12 eV/Å. Atoms tagged 0 stayed where the potentials put them, and those tagged 2 moved as one body. The undoped stacks' and crystalline oxides' values were calculated beforehand in the DFT code, with the same PAW files. A threshold shift is the vacuum step of a blank, which is the same stack with a layer of HfO₂, less this stack's. The blank's layer has as many cations as this one. What HSE06 adds to the blank is taken from a blank with eight. No cell was tested for whether bonds still join the silica to the hafnia.", "check_against_measurements": "At this dose the method failed its check. With La, Al and Y, mean shifts from the blank were 0.37 V off, where predicting no shift gives 0.29, though the three came out in the measured order. From the stack with no layer, which wasn't the check's zero, they were 0.20 V off. The measured values were interpolated or scaled from other doses, and the other elements and quantities are unchecked at this one. No measured shift was compared for Ag. Measured with Y alone, in other stacks: −0.14 V for 0.1 nm of its oxide, and −0.22 V for 0.7 nm (Zheng et al., IEEE Transactions on Electron Devices, 2022).", "limits": "There is no silicon channel, gate metal or fixed charge, and the layer was put at the interface by hand. The potentials have no explicit long-range electrostatics. PET-MAD's energies favour large dipoles more than r²SCAN's do, so it probably exaggerates differences between layers. The slab's free faces can set its gap. The melt's height is fixed by an assumed volume for each oxide, which the added thickness mostly repeats.", "note": "This is one small glass. Its step scatters from glass to glass by 0.6 to 1.2 V, depending on the layer, so only the mean of many is a prediction. A state's shares are as the DFT code divides it among the atoms, and another division would give other shares.", "zero_of_the_shifts": "The blank only adds HfO₂ to HfO₂, which should shift nothing, yet its vacuum step lies 0.41 ± 0.05 V from that of the stack with no layer, for an unknown cause. So the zero of these shifts is unsure by about that much, and those from the blank were mostly more negative than the measured ones.", "threshold_shift_of_all_cells_V": {"mean": -1.019, "standard_error": 0.088, "cells": 117, "mean_from_the_stack_with_no_layer": -0.579}, "r2SCAN": {"vacuum_step_hafnia_less_silica_eV": -0.763, "slab_gap_eV": 1.659, "highest_filled_state_shares": {"O": 0.43, "Si": 0.01, "Hf": 0.02, "Ag": 0.53, "Y": 0.01}, "lowest_empty_state_shares": {"O": 0.37, "Si": 0.03, "Hf": 0.01, "Ag": 0.57, "Y": 0.02}, "threshold_shift_V": -0.267, "largest_force_left_eV_per_angstrom": 0.057, "dopants": {"Ag": {"effective_coordination_number": 2.65, "oxygen_bond_angstrom": 2.288, "share_of_its_oxygens_on_Si": 0.73, "share_of_its_oxygens_on_Hf": 0.27}, "Y": {"effective_coordination_number": 4.75, "oxygen_bond_angstrom": 2.232, "share_of_its_oxygens_on_Si": 0.55, "share_of_its_oxygens_on_Hf": 0.55}}, "Si_O_Si_bridges": 39, "oxygens_on_one_Si": 18, "O_O_bonds": 0}, "structure_from_the_learned_potentials": {"cell_angstrom": [10.5, 10.5, 30.0], "elements": "O Si O Si O O Si Si O Si O Si O O O O Si O O O O Si Si O O O Si O O O O O Si O O O O Si O O O O Si O O Si Si Si O O O Si O O Si O O O O O O Si Si O O O O O Si Si Si Si O Hf O O Hf O O O Hf Hf O O O Hf O Hf O Hf O O Hf O O O O Hf O O O O O Hf Hf O O Hf Hf O O Hf Hf O Hf O O Hf O O O O O O O O Hf O Hf O Hf O O O O O O Hf O O O Hf Hf Hf O Ag Ag Y O O O O O Y Y Ag O Y Y Y Ag O O O Ag O O Ag", "tags": "001110000111110001010111100110010101011101101011111100110110000000000011112222222112121111212222121111112121222222222121111222211122121211112111111111111111111111111111", "positions_angstrom": [[10.264, 2.8, 5.368], [2.263, 7.018, 6.913], [7.281, 6.017, 16.887], [9.73, 3.522, 13.603], [8.474, 8.156, 18.072], [3.798, 2.827, 8.158], [10.419, 5.594, 7.408], [8.931, 3.667, 5.877], [3.517, 6.931, 5.91], [7.936, 7.522, 16.636], [4.337, 3.742, 10.457], [3.779, 2.378, 9.749], [8.862, 5.808, 10.25], [4.837, 1.131, 10.158], [2.628, 7.058, 8.493], [5.298, 7.05, 7.734], [6.586, 6.3, 8.326], [0.239, 4.819, 13.94], [7.691, 7.498, 8.391], [9.1, 8.418, 10.358], [1.378, 5.684, 6.73], [1.2, 5.503, 12.776], [2.698, 10.339, 17.324], [9.305, 2.984, 10.035], [4.422, 8.895, 9.878], [4.754, 1.205, 6.216], [3.985, 2.627, 6.553], [6.812, 9.902, 10.536], [4.252, 3.211, 13.899], [5.816, 10.239, 8.187], [1.142, 0.468, 5.998], [6.645, 8.37, 16.082], [9.658, 3.0, 8.438], [4.633, 5.693, 14.928], [2.437, 2.69, 6.005], [2.724, 5.069, 13.034], [10.167, 6.987, 8.185], [8.282, 9.607, 11.174], [2.368, 1.838, 10.278], [2.778, 0.36, 18.902], [7.506, 3.908, 5.091], [3.804, 6.412, 10.631], [5.437, 10.169, 9.736], [3.308, 9.922, 7.308], [0.575, 4.913, 11.364], [5.055, 7.336, 6.146], [3.294, 7.708, 9.828], [9.01, 7.175, 9.34], [6.141, 5.666, 9.778], [8.855, 4.012, 12.302], [2.107, 8.422, 10.739], [2.061, 8.44, 12.412], [1.452, 8.335, 6.405], [1.031, 9.946, 8.405], [4.914, 5.228, 10.775], [5.278, 5.211, 12.361], [5.306, 8.948, 5.923], [3.526, 8.624, 13.074], [7.987, 9.332, 12.754], [5.923, 6.235, 5.281], [10.247, 4.506, 8.59], [1.723, 9.815, 6.983], [6.281, 4.722, 5.852], [6.855, 5.044, 7.341], [4.933, 3.802, 5.924], [8.547, 2.899, 7.26], [9.44, 5.187, 6.187], [0.447, 2.175, 7.853], [0.943, 2.064, 6.284], [4.836, 10.209, 6.881], [4.266, 4.838, 13.625], [9.552, 4.448, 10.884], [7.588, 2.468, 20.778], [8.144, 1.695, 16.332], [0.556, 6.386, 24.846], [0.55, 8.828, 24.907], [9.305, 2.44, 24.485], [2.301, 6.436, 22.887], [4.051, 6.385, 24.844], [2.302, 1.188, 22.903], [2.301, 7.682, 24.476], [4.009, 4.031, 19.566], [8.821, 3.365, 14.931], [9.302, 9.16, 23.094], [9.322, 10.204, 19.443], [5.804, 2.44, 24.485], [3.979, 10.445, 21.222], [5.791, 1.434, 20.73], [1.174, 9.786, 12.635], [2.111, 6.834, 20.739], [5.799, 6.44, 22.886], [5.7, 2.815, 19.184], [0.555, 5.023, 23.369], [2.302, 3.906, 23.088], [7.553, 8.828, 24.909], [0.553, 3.585, 24.904], [7.617, 7.772, 20.716], [9.302, 7.684, 24.478], [7.444, 10.486, 21.202], [4.035, 7.713, 21.021], [0.185, 7.709, 20.457], [5.856, 5.332, 19.192], [8.133, 3.316, 17.595], [9.196, 6.466, 20.804], [4.052, 10.275, 23.385], [0.662, 0.385, 21.264], [9.305, 6.436, 22.89], [0.634, 4.223, 19.259], [7.554, 10.276, 23.388], [5.804, 3.911, 23.09], [7.554, 1.143, 24.862], [2.303, 2.438, 24.485], [0.552, 10.275, 23.386], [9.306, 3.906, 23.086], [7.556, 5.022, 23.367], [0.556, 1.141, 24.862], [4.051, 8.826, 24.906], [9.292, 1.164, 20.795], [4.054, 1.14, 24.861], [9.225, 5.3, 19.128], [4.079, 4.419, 17.521], [7.52, 0.295, 17.62], [0.589, 4.212, 17.291], [5.804, 9.164, 23.098], [7.556, 3.585, 24.9], [5.803, 1.192, 22.903], [5.802, 7.682, 24.476], [10.024, 2.684, 19.842], [7.424, 9.391, 19.37], [6.424, 1.385, 15.362], [4.052, 5.022, 23.368], [2.302, 9.161, 23.094], [7.491, 5.202, 21.22], [9.304, 1.187, 22.904], [5.675, 7.962, 19.018], [7.551, 6.388, 24.84], [2.348, 5.488, 19.331], [2.436, 1.297, 20.742], [0.51, 5.262, 21.222], [5.639, 0.011, 19.229], [4.052, 3.583, 24.901], [7.448, 3.943, 19.393], [4.041, 9.124, 19.565], [5.798, 6.636, 20.737], [0.095, 2.183, 13.28], [3.322, 10.251, 14.448], [2.245, 2.454, 13.614], [5.139, 6.253, 17.015], [3.406, 0.901, 16.283], [1.245, 9.859, 16.943], [3.858, 9.139, 17.37], [9.313, 7.165, 15.884], [4.197, 5.209, 21.23], [9.808, 0.052, 13.528], [5.679, 10.256, 16.678], [5.219, 3.072, 16.253], [9.4, 0.282, 11.185], [0.153, 8.813, 18.467], [9.287, 4.978, 16.434], [1.001, 0.164, 10.343], [2.347, 3.074, 16.513], [2.197, 2.923, 19.547], [2.24, 8.267, 19.283], [1.187, 7.128, 12.847], [5.421, 1.372, 13.301], [9.439, 0.579, 15.48], [4.089, 2.49, 21.076], [5.801, 8.889, 13.18]]}, "structure_after_r2SCAN": {"cell_angstrom": [10.5, 10.5, 30.0], "elements": "O Si O Si O O Si Si O Si O Si O O O O Si O O O O Si Si O O O Si O O O O O Si O O O O Si O O O O Si O O Si Si Si O O O Si O O Si O O O O O O Si Si O O O O O Si Si Si Si O Hf O O Hf O O O Hf Hf O O O Hf O Hf O Hf O O Hf O O O O Hf O O O O O Hf Hf O O Hf Hf O O Hf Hf O Hf O O Hf O O O O O O O O Hf O Hf O Hf O O O O O O Hf O O O Hf Hf Hf O Ag Ag Y O O O O O Y Y Ag O Y Y Y Ag O O O Ag O O Ag", "tags": "001110000111110001010111100110010101011101101011111100110110000000000011112222222112121111212222121111112121222222222121111222211122121211112111111111111111111111111111", "positions_angstrom": [[10.264, 2.8, 5.368], [2.263, 7.018, 6.913], [6.983, 6.081, 16.507], [9.683, 3.468, 13.481], [8.205, 8.136, 17.7], [3.798, 2.827, 8.158], [10.419, 5.594, 7.408], [8.931, 3.667, 5.877], [3.517, 6.931, 5.91], [7.689, 7.545, 16.24], [4.354, 3.734, 10.43], [3.784, 2.374, 9.746], [8.815, 5.81, 10.201], [4.855, 1.129, 10.176], [2.628, 7.058, 8.493], [5.298, 7.05, 7.734], [6.586, 6.3, 8.326], [0.221, 4.738, 13.824], [7.691, 7.498, 8.391], [9.114, 8.422, 10.335], [1.378, 5.684, 6.73], [1.155, 5.454, 12.668], [2.445, 10.236, 16.947], [9.257, 2.971, 10.002], [4.412, 8.905, 9.867], [4.754, 1.205, 6.216], [3.985, 2.627, 6.553], [6.815, 9.891, 10.544], [4.204, 3.157, 13.675], [5.816, 10.239, 8.187], [1.142, 0.468, 5.998], [6.492, 8.494, 15.652], [9.658, 3.0, 8.438], [4.431, 5.655, 14.777], [2.437, 2.69, 6.005], [2.681, 5.008, 12.819], [10.167, 6.987, 8.185], [8.295, 9.594, 11.172], [2.38, 1.824, 10.288], [2.432, 0.211, 18.545], [7.506, 3.908, 5.091], [3.827, 6.406, 10.589], [5.446, 10.159, 9.739], [3.308, 9.922, 7.308], [0.536, 4.891, 11.249], [5.055, 7.336, 6.146], [3.3, 7.705, 9.818], [9.007, 7.183, 9.326], [6.155, 5.655, 9.762], [8.802, 4.02, 12.216], [2.078, 8.385, 10.687], [2.043, 8.365, 12.356], [1.452, 8.335, 6.405], [1.031, 9.946, 8.405], [4.925, 5.222, 10.74], [5.29, 5.202, 12.312], [5.306, 8.948, 5.923], [3.516, 8.495, 12.979], [8.046, 9.282, 12.738], [5.923, 6.235, 5.281], [10.247, 4.506, 8.59], [1.723, 9.815, 6.983], [6.281, 4.722, 5.852], [6.855, 5.044, 7.341], [4.933, 3.802, 5.924], [8.547, 2.899, 7.26], [9.44, 5.187, 6.187], [0.447, 2.175, 7.853], [0.943, 2.064, 6.284], [4.836, 10.209, 6.881], [4.189, 4.783, 13.474], [9.506, 4.449, 10.815], [7.272, 2.345, 20.513], [7.895, 1.703, 16.07], [0.264, 6.279, 24.494], [0.259, 8.721, 24.555], [9.014, 2.333, 24.132], [2.01, 6.328, 22.535], [3.76, 6.278, 24.492], [2.011, 1.081, 22.551], [2.01, 7.574, 24.124], [3.704, 3.891, 19.26], [8.695, 3.323, 14.743], [9.01, 9.053, 22.742], [9.051, 10.108, 19.104], [5.513, 2.333, 24.133], [3.682, 10.318, 20.863], [5.492, 1.309, 20.393], [1.202, 9.745, 12.589], [1.823, 6.721, 20.381], [5.508, 6.332, 22.534], [5.43, 2.706, 18.887], [0.263, 4.916, 23.017], [2.011, 3.799, 22.735], [7.262, 8.721, 24.557], [0.262, 3.478, 24.551], [7.331, 7.671, 20.35], [9.011, 7.577, 24.125], [7.16, 10.371, 20.848], [3.743, 7.598, 20.66], [-0.088, 7.632, 20.095], [5.605, 5.218, 18.87], [7.786, 3.337, 17.274], [8.921, 6.398, 20.452], [3.761, 10.168, 23.033], [0.357, 0.306, 20.908], [9.014, 6.329, 22.538], [0.33, 4.116, 18.942], [7.262, 10.169, 23.035], [5.513, 3.804, 22.738], [7.262, 1.036, 24.51], [2.012, 2.331, 24.133], [0.261, 10.168, 23.034], [9.015, 3.799, 22.733], [7.265, 4.915, 23.014], [0.265, 1.034, 24.51], [3.759, 8.719, 24.553], [8.986, 1.069, 20.448], [3.762, 1.033, 24.508], [8.948, 5.261, 18.762], [3.805, 4.285, 17.243], [7.241, 0.33, 17.37], [0.315, 4.167, 16.988], [5.512, 9.057, 22.745], [7.265, 3.478, 24.548], [5.512, 1.085, 22.551], [5.51, 7.575, 24.124], [9.59, 2.634, 19.45], [7.148, 9.305, 19.026], [6.227, 1.335, 15.027], [3.761, 4.915, 23.016], [2.01, 9.054, 22.742], [7.232, 5.109, 20.881], [9.012, 1.08, 22.552], [5.384, 7.84, 18.663], [7.26, 6.281, 24.488], [2.07, 5.356, 19.008], [2.142, 1.159, 20.4], [0.214, 5.17, 20.868], [5.338, -0.11, 18.879], [3.761, 3.476, 24.549], [7.183, 3.822, 19.129], [3.744, 8.999, 19.202], [5.518, 6.529, 20.396], [0.032, 2.12, 13.161], [3.271, 10.313, 14.11], [2.198, 2.408, 13.34], [4.85, 6.171, 16.83], [3.181, 0.873, 16.01], [1.028, 9.703, 16.493], [3.624, 9.065, 17.009], [9.086, 7.151, 15.543], [3.923, 5.096, 20.886], [9.823, -0.04, 13.541], [5.423, 10.278, 16.394], [4.967, 2.975, 15.978], [9.4, 0.277, 11.163], [-0.099, 8.757, 18.091], [8.99, 4.992, 16.222], [0.983, 0.156, 10.349], [2.04, 3.021, 16.183], [1.855, 2.794, 19.251], [1.968, 8.105, 18.876], [1.134, 7.076, 12.775], [5.391, 1.362, 12.892], [9.297, 0.601, 15.402], [3.787, 2.358, 20.732], [5.825, 8.753, 13.307]]}, "run_times": ["melt and quench of 2 cells with the learned potential PET-MAD, 64 runs (168 atoms): 2,908 to 5,626 s each on 4 vCPUs (AMD EPYC, Intel Xeon).", "r²SCAN relaxation, 120 runs (168 atoms): 112 to 866 s each on 16 vCPUs (AMD EPYC, Intel Xeon).", "HSE06 single point, 4 runs (168 atoms): 666 to 1,757 s each on 16 vCPUs (AMD EPYC, Intel Xeon)."]}